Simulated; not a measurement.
{"formula": "Ca6N3IBr2", "space_group": "P-3m1", "property": "refractive index and optical absorption", "method": {"name": "r²SCAN by independent particles, moved to HSE06's gap, without excitons, local fields, phonons or spin–orbit coupling", "program": "dft", "known_error": "In our tests on 54 crystals with direct gaps over 1.2 eV, it missed the refractive index measured below the gap by 3% on average, while Abbe numbers were about a quarter too high, and absorption near the edge was often only half the measured."}, "notes": ["If p, d or f levels of I form a band edge, spin–orbit coupling mixes them, which can brighten a weak or forbidden transition, though not one that parity forbids.", "The onsets share the error of HSE06's gap. In our tests on 150 semiconductors to which it gave 1 to 4 eV, HSE06 missed the measured gap by 0.3 eV on average, and was up to about 1 eV too narrow in ionic ones.", "The remaining notes are on the crystal's structure and ground state.", "The gap in r²SCAN is typically 20 to 30% too narrow, by our tests.", "With spin–orbit coupling a gap in r²SCAN is usually too narrow, so it needn't be nearer the real one than the gap without."], "caution": "Some of these results are doubtful; see the notes after them.", "values": {"refractive_index_at_long_wavelengths": 2.14, "electronic_permittivity": 4.57, "refractive_index_at_589_nm": 2.23, "refractive_index_at_589_nm_by_polarisation": {"across c": 2.22, "along c": 2.26}, "birefringence_at_long_wavelengths": 0.037, "birefringence_at_589_nm": 0.04, "abbe_number": 16, "onset_of_direct_absorption_at_1_per_μm_eV": 3.56, "onset_above_band_gap_eV": 0.16, "onset_of_direct_absorption_at_10_per_μm_eV": 3.97, "direct_absorption_at_589_nm_per_μm": 0, "efficiency_of_an_ideal_solar_cell_0.5_μm_thick_by_direct_absorption_percent": 1.0}, "structure": {"cell": {"a": 3.738, "c": 20.975}, "sites": [["Ca", "2c", 0, 0, 0.268], ["Ca", "2d", "1/3", "2/3", 0.0575], ["Ca", "2d", "1/3", "2/3", 0.6171], ["N", "1a", 0, 0, 0], ["N", "2d", "1/3", "2/3", 0.3253], ["I", "1b", 0, 0, 0.5], ["Br", "2d", "1/3", "2/3", 0.8373]], "relaxed_in": "r²SCAN", "starting_structure": "a calculated one, made by putting other elements into a structure from the Materials Project or the Crystallography Open Database and relaxing it with the learned potential PET-OMat"}, "ground_state": {"method": "r²SCAN", "program": "dft", "energy_above_hull_meV_per_atom": 4, "magnetic_order": "none"}, "notes_on_the_results": {"notes": ["Every transition is moved up by 0.74 eV, which makes the least direct gap 3.55 eV, as in HSE06. The band gap in HSE06 is 3.40 eV, and without phonons nothing is absorbed between the two.", "The transition across r²SCAN's least direct gap, at M, is weak: its Kane energy 2|p|²/m is 0.96 eV, as a mean over polarisations (1.1 across c and 0.73 along c). That is summed over the 4 transitions within about 0.03 eV of the lowest. The first transition at that point whose mean Kane energy is 1 eV or more lies 0.47 eV higher.", "The polarisations' onsets lie close together: their spread, from where one reaches 1 per μm to where all do, is 0.04 eV.", "Up to 11 eV, the mean ε₂, smoothed by 0.1 eV, has peaks of 5.7 at 4.8 eV, 6.2 at 8.5 eV and 6.6 at 9.1 eV.", "Spin–orbit coupling, which is left out, narrows the least direct gap by 0.24 eV, and may move the onsets by as much."]}, "run_times": {"this_property": ["HSE06 single point with band energies (12 atoms, 36 k-points, bands at 5 k-points): 14 s on 16 vCPUs (AMD EPYC).", "r²SCAN single point with independent-particle optics, 2 runs (12 atoms, 144 k-points): 13 s (1 k-point for the optics, 53 empty bands) and 3.7 min (79 empty bands, k·p interpolation between the k-points) on 4 vCPUs (AMD EPYC).", "Together these used 19 vCPU-minutes."]}}